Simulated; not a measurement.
{"formula": "DyFe4Al8", "space_group": "I4/mmm", "property": "relaxed structure and formation energy", "method": {"name": "r²SCAN", "program": "our DFT code", "known_error": "On magnetic metals in our tests, it missed measured formation enthalpies by 0.08 eV per atom and volumes by 2% on average. Its competing phases and elements may have used one too. Put on one zero, their energies agreed within 0.13 meV per atom in nine of ten, but about one magnetic run in fifty ended in another state."}, "notes": ["A learned potential took the relaxation's first steps, and DFT finished it. No distortion of lower symmetry was looked for, except any that an order of spins or orbitals brings, so the crystal may be unstable against one.", "The hull is built from a list of measured and predicted phases of these elements, in the same method. Most of those were relaxed by a learned potential and then loosely by DFT, which in a few left the potential's cell as it was.", "The states at the Fermi level are averaged over about 0.1 eV.", "A label such as Al1 counts that element's sites, in the structure's order.", "Our list of phases has no other structure of this formula, so none was compared.", "Dy is calculated as trivalent, with its 4f electrons held in the core, so their moment and levels are left out. Its PAW file is pslibrary's, regenerated with an added f projector that was set by agreement with VASP.", "Holding 4f in the core leaves false steps in formation energy from one lanthanide to the next. The energy above the hull mostly cancels these steps. r²SCAN puts the magnetic metals Cr, Fe and Co too low in energy beside many of their compounds, so one that has been made can seem unstable, most of all where that element is among its competing phases. In our tests, the formation energies of CoSb, Co₂P, Zr₂Co, HfCo₂, FeGe, FeSi and Cr₃Si lay about 0.1 to 0.2 eV per atom above measured ones, but those of Pt's alloys with Cr or Fe (CrPt₃, FePt, FePt₃ and Fe₃Pt) lay about as far below. A frozen 4f shell overstates the lanthanides' contraction. In our r²SCAN tests against measured cells, insulators' volumes were typically 2% too large with Pr or Nd and 1 to 2% too small with Dy to Tm, against 0.5% too large with Y, La or Lu.", "r²SCAN can give a metal moments that are too large, or that the real one lacks, and can choose the wrong order."], "structure": {"cell": {"a": 8.713, "c": 4.992}, "sites": [["Dy", "2a", 0, 0, 0], ["Fe", "8f", 0.25, 0.25, 0.25], ["Al", "8i", 0.3415, 0, 0], ["Al", "8j", 0.278, 0.5, 0]], "relaxed_in": "r²SCAN", "before_relaxation": {"source": "a calculated one from the Materials Project", "space_group": "I4/mmm", "cell": {"a": 8.703, "c": 4.987}, "sites": [["Dy", "2a", 0, 0, 0], ["Fe", "8f", 0.25, 0.25, 0.25], ["Al", "8i", 0.3418, 0, 0], ["Al", "8j", 0.278, 0.5, 0]]}}, "values": {"formation_energy_eV_per_atom": -0.383, "energy_above_hull_meV_per_atom": 0, "band_gap_eV": 0.0, "states_at_fermi_level_per_eV_per_atom": 0.47, "unenhanced_sommerfeld_coefficient_mJ_per_K2_per_mol_of_atoms": 1.12, "density_g_per_cm3": 5.27, "volume_Å3_per_atom": 14.58, "magnetic_order_without_4f_moments": "ferromagnetic", "kind_of_order_is_decided_in_this_method": true, "net_moment_without_4f_moments_μB_per_formula_unit": 7.03, "dimensions_of_bonding": 3, "is_polar": false, "nearest_neighbours_Å": {"Fe–Fe": 2.5, "Fe–Al": 2.52, "Dy–Al": 2.97}, "neighbours": {"Dy": "12 Al (4 at 2.97 and 8 at 3.16 Å) and 8 Fe at 3.32 Å", "Fe": "2 Fe at 2.50 Å, 8 Al (4 at 2.52 and 4 at 2.63 Å) and 2 Dy at 3.32 Å [icosahedron]", "Al1": "4 Fe at 2.63 Å, 9 Al (5 at 2.70 to 2.79 and 4 at 3.17 Å) and 1 Dy at 2.97 Å", "Al2": "4 Fe at 2.52 Å, 6 Al (2 at 2.70, 2 at 2.74 and 2 at 2.79 Å) and 2 Dy at 3.16 Å [distorted icosahedron]"}, "lowest_mixture_of_other_formulas": [{"formula": "DyFe3Al9", "space_group": "C2/m", "share_of_atoms": 0.5, "formation_energy_eV_per_atom": -0.348, "structure_is_by_analogy": true}, {"formula": "DyFe5Al7", "space_group": "Imm2", "share_of_atoms": 0.5, "formation_energy_eV_per_atom": -0.362, "structure_is_from": "the Materials Project"}], "energy_above_that_mixture_meV_per_atom": -28}, "measured": ["The measured magnetic order of its Dy atoms is antiferromagnetic, with cycloids of both Fe and Dy moments, at 20 K, by resonant soft x-ray diffraction, on a single crystal (Beale et al., arXiv:cond-mat/0701034, 2007). The calculation holds the 4f electrons of Dy in the core, and so leaves out their moments. Where those moments order, they can change the other spins' order too, so the calculated order may be one that the real crystal has only when it is warmer.", "The measured Néel temperature of its Fe atoms is about 180 K, by Mössbauer spectroscopy (quoted by Beale et al., arXiv:cond-mat/0701034, 2007).", "A real order can be non-collinear, or repeat over a longer distance than any of the few arrangements that are calculated."], "notes_on_the_results": {"notes": ["The formation energy is relative to hcp Dy (taken without spin, though weak 5d moments would lower it by about 20 meV per atom), ferromagnetic bcc Fe and fcc Al.", "The relaxed crystal is itself among the listed phases, one from the Materials Project, and the Materials Project or the COD lists a sample in its space group."]}, "run_times": {"relaxation_and_ground_state": ["The learned potential PET-OMat, first guess at the structure, which DFT may not use (13 atoms): 7 s on 4 vCPUs (Intel Xeon).", "Our DFT code, r²SCAN single point, 4 runs (13 atoms): from 9 s (45 k-points, spin-polarised) to 25 s (256 k-points, spin-polarised, light settings) on 4 vCPUs, summing to 59 s.", "Our DFT code, r²SCAN single point, 10 runs (spin-polarised): from 9 s (13 atoms, 256 k-points, light settings) to 36 s (26 atoms, 128 k-points, light settings) on 16 vCPUs (AMD EPYC), summing to 3.3 min.", "Our DFT code, r²SCAN relaxation, 3 runs (spin-polarised): from 14 s (13 atoms, 180 k-points, 5 steps) to 79 s (26 atoms, 120 k-points, 6 steps) on 16 vCPUs (AMD EPYC), summing to 1.8 min.", "Our DFT code, r²SCAN single point, 4 runs (spin-polarised, light settings): from 17 s to 25 s (both of those: 26 atoms, 128 k-points) on 16 vCPUs (AMD EPYC), summing to 83 s.", "Our DFT code, r²SCAN single point with band energies (13 atoms, 500 k-points, bands at 140 k-points, spin-polarised): 21 s on 16 vCPUs (AMD EPYC).", "Together these used 1.9 vCPU-hours."]}}